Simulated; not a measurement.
{"formula": "Li2ZnSnSe4", "space_group": "Pc", "property": "point defect", "of": {"defect": "Sb on Sn's site"}, "method": {"name": "r²SCAN supercell at one k-point, searched from several starting structures in PBEsol, corrected for its size, and set against HSE06's band edges", "program": "VASP 6.6.1, with our DFT code for the band edges and the permittivity, and pydefect 0.10.1 for the correction"}, "notes": ["Charges from +1 to −1 were calculated, in a supercell of 48 atoms whose images lie 9.8 Å apart. There, at one mean-value k-point, away from Γ, VASP relaxed nine defect structures with PBEsol, and then, with r²SCAN, the best at each charge that the defect held. A relaxation stops, often at its first step in the second functional, once it is predicted to gain under 4 meV more in the first or 8 meV in the second, and that gain is counted. One that runs out of steps may have up to 50 meV left. The size correction (after Kumagai and Oba) uses a static permittivity of 7.5 to 8.3 by axis.", "The remaining notes are on the crystal's structure and ground state.", "The gap in r²SCAN is typically 20 to 30% too narrow, by our tests."], "caution": "Some of these results are doubtful; see the notes after them.", "structure": {"cell": {"a": 6.732, "b": 7.068, "c": 10.738, "beta": 128.78}, "sites": [["Li", "2a", 0, 0.1598, 0], ["Li", "2a", 0.2534, 0.335, 0.755], ["Zn", "2a", 0.7475, 0.3249, 0.2509], ["Sn", "2a", 0.4995, 0.1729, 0.5028], ["Se", "2a", 0.1166, 0.1822, 0.4982], ["Se", "2a", 0.382, 0.3277, 0.2515], ["Se", "2a", 0.6275, 0.1673, 0.0086], ["Se", "2a", 0.8689, 0.3455, 0.7507]], "relaxed_in": "r²SCAN", "starting_structure": "a measured one from the Crystallography Open Database"}, "values": {"host_band_gap_eV": 2.57, "stable_charges": [1, 0, -1], "transition_levels": [{"charges": "+1/0", "above_valence_band_eV": 1.32, "below_conduction_band_eV": 1.26}, {"charges": "0/-1", "above_valence_band_eV": 1.86, "below_conduction_band_eV": 0.72}], "formation_energy_with_fermi_level_at_valence_band_top_eV": {"+1": -0.71, "0": 0.6, "-1": 2.46}, "formation_energy_with_fermi_level_in_mid_gap_eV": 0.57, "growth_for_these_energies": {"favours_the_defect": "most", "chemical_potentials_from_elements_at_0_K_eV": {"Sb": -0.66, "Sn": -1.52}, "in_equilibrium_with": ["solid ZnSe from the Materials Project", "solid Li₃SbSe₄ from Alexandria", "solid LiSbSe₂ (structure by analogy)"]}, "unpaired_electrons": {"+1": 0, "0": 1, "-1": 0}, "capture_of_a_carrier": {"charge_before": 0, "captures": "hole", "zero_phonon_line_eV": 1.32, "relaxation_energy_eV": 0.41, "mean_phonon_energy_meV": 25, "huang_rhys_factor": 16.9, "classical_barrier_to_nonradiative_capture_eV": 0.49, "emission_peak_if_radiative_eV": 0.9, "emission_width_at_300_K_eV": 0.36}}, "ground_state": {"method": "r²SCAN", "program": "our DFT code", "energy_above_hull_meV_per_atom": 0, "magnetic_order": "none"}, "notes_on_the_results": {"notes": ["Aligned by the mean electrostatic potential, HSE06's valence-band top lies 0.31 eV below r²SCAN's, and its conduction-band bottom 0.19 eV above r²SCAN's, whose gap is 2.07 eV with the supercell's settings. These values leave out spin–orbit coupling, which narrows the ground state's gap by 0.10 eV. Unless it is said below, a deep level stays put while those edges move, so its depth changes by that edge's shift.", "At a charge of +1, it has 4 Se at 2.52 Å, where Sn had 4 Se at 2.54 Å. At a charge of 0, with one unpaired electron and 91% of the atoms' spin on four Se and one Sb, it has 4 Se at 2.62 to 2.64 Å, where Sn had 4 Se at 2.54 Å. At a charge of −1, it has 4 Se at 2.72 to 2.83 Å, where Sn had 4 Se at 2.54 Å.", "At a charge of 0 the defect can capture a hole from the valence-band top, which frees 1.32 eV. The atoms then move, by 2.9 amu^½ Å in mass-weighted distance, and give 0.41 eV to phonons, so the emission peaks at 0.90 eV. Of that relaxation, 0.09 eV is the correction for the cell's size, mostly for the ions' polarisation beyond it. The motion and its forces are only those within the cell. By the forces that set off that motion, the phonons' mean energy is 25 meV, and so the Huang–Rhys factor is 17. That makes the band 0.24 eV wide at half its height in the cold, and 0.36 eV at 300 K. The two states' parabolas cross 0.49 eV up, which is the classical barrier to capture without light. Any error in HSE06's gap passes into these energies. Stiff modes rule the phonons' mean energy, so the Huang–Rhys factor is a lower bound. In our tests in GaN, this method's emission peaks were 0.15 to 0.9 eV too low.", "With the Fermi level less than 0.71 eV above the valence-band top, or less than 0.11 eV below the conduction-band bottom, its energy is below zero, so it would form until it had pushed the Fermi level back.", "Only the nearest neighbours are listed, so longer bonds may be left out. HSE06 often makes so wide a gap too narrow, by a few tenths of an eV or, in the widest, by over 2 eV, so levels may lie further from one edge or both than is given, and one just inside the true gap may be missed. The edges' error also passes into the formation energies of charged states, and of those with a shallow or localised carrier."], "on_the_method": {"known_error": "Twenty donors' levels were 0.15 eV from measured ones on average, but the seven deeper than 0.1 eV were 0.4 off and the worst 1.4; formation energies were 0.5 eV off for Schottky and Frenkel pairs, nearly all in halides, and a like calculation of neutral oxygen vacancies was 0.8 eV off."}}, "run_times": {"this_property": ["Our DFT code, r²SCAN single point (16 atoms, 36 k-points): 26 s on 4 vCPUs (Intel Xeon).", "Our DFT code, HSE06 single point with band energies (16 atoms, 36 k-points, bands at 3 k-points): 4.6 min on 16 vCPUs (Intel Xeon).", "Our DFT code, r²SCAN single point with band energies (16 atoms, 54 k-points, bands at 4 k-points): 28 s on 4 vCPUs (Intel Xeon).", "Our DFT code, r²SCAN DFPT Γ-point phonons, permittivity and Born charges with their ground state (16 atoms, 36 k-points, further k-points of its own for the field's response): 2.0 min on 16 vCPUs (AMD EPYC).", "pydefect, finite-size charge corrections, 10 runs: 2 to 3 s each on 4 vCPUs, summing to 27 s.", "Its runs, timed or not, include those on the perfect crystal, and any on an element, but not those behind its hull of competing phases."]}}